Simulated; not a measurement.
{"formula": "SrSn2Sb", "space_group": "P4/mmm", "property": "orbital make-up of the electronic states", "method": {"name": "r²SCAN+rVV10, with Löwdin's projections of the states", "program": "our DFT code", "known_error": "In our tests on 61 crystals, our DFT code and VASP agreed within 0.05 eV on a centre and 1 point on a share nine times in ten, but another choice of orbitals often changes a share by 10 to 60% of itself, and typically moves a centre by 0.1 eV, or by 0.3 for an early metal's d and 0.7 for a metal's p."}, "notes": ["Our DFT code projects the states on free atoms' orbitals, made orthogonal by Löwdin's method, and our own script averages over energy, so counts and shares are approximate.", "A shell's centre is the mean energy of the middle 80% of its filled states, over all its element's atoms, and its marks are the means around their 10% and 90% points. Its count includes its share of the bonds, so a formally empty shell has one too.", "Energies are from the Fermi level, and states are counted down to −17 eV. A shell may have gaps between its marks, so its centre is a mean and needn't be a level. Weight in a distant band can pull a mark far out, and the centre too.", "Densities of states are of both spins, and are converged to about 5%, except beside narrow peaks and in dips. Those at the Fermi level are averaged over about 0.1 eV, so beside a steep edge they take in its tail.", "The rest of the states lies in shells that aren't named, such as most elements' outer s, or in no orbital, as between the atoms. Most metals' empty p shells aren't projected on, so their neighbours' counts and shares take in part of that weight.", "The empty d shell of Sr is projected on for the shares, and not for the counts.", "The d shell of Sr is wide enough to take in part of the neighbours' states, so its weight at the Fermi level can be too high.", "These states are calculated without spin–orbit coupling, which would split Sb 5p and Sn 5p."], "values": {"filled_shells": {"Sn 5s": {"electrons_per_atom": 1.7, "centre_eV": -6.83, "lower_mark_eV": -9.3, "upper_mark_eV": -2.2}, "Sn 5p": {"electrons_per_atom": 2.6, "centre_eV": -2.73, "lower_mark_eV": null, "upper_mark_eV": -0.5}, "Sb 5s": {"electrons_per_atom": 1.8, "centre_eV": -9.19, "lower_mark_eV": -10.5, "upper_mark_eV": -4.8}, "Sb 5p": {"electrons_per_atom": 3.6, "centre_eV": -2.6, "lower_mark_eV": -5.7, "upper_mark_eV": -0.8}}, "states_at_the_fermi_level_per_eV_per_atom": 0.54, "mean_states_per_eV_per_atom_in_ranges_from_the_fermi_level": {"−1.5 to 0 eV": 0.44, "−0.3 to 0 eV": 0.48, "0 to 0.3 eV": 0.53, "0 to 1.5 eV": 0.5}, "shares_at_the_fermi_level_percent": {"Sn 5p": 55, "Sb 5p": 18, "Sr 4d": 15, "Sn 5s": 6, "Sb 5s": 3, "the rest": 4}, "states_at_the_fermi_level_per_eV_per_atom_of_its_element": {"Sr 4d": 0.33, "Sn 5s": 0.063, "Sn 5p": 0.59, "Sb 5s": 0.061, "Sb 5p": 0.38}}, "structure": {"cell": {"a": 4.723, "c": 5.079}, "sites": [["Sr", "1a", 0, 0, 0], ["Sn", "2e", 0, 0.5, 0.5], ["Sb", "1c", 0.5, 0.5, 0]], "relaxed_in": "r²SCAN+rVV10", "starting_structure": "a calculated one from the Alexandria database"}, "ground_state": {"method": "r²SCAN+rVV10", "program": "our DFT code", "energy_above_hull_meV_per_atom": 134, "magnetic_order": "none"}, "notes_on_the_results": {"notes": ["Part of Sn 5p lies far down, among the s bands, which pull its lower mark down to −7.4 eV, so that isn't given as a value.", "Within 1.5 eV of the Fermi level the density of states, per eV and atom and averaged over about 0.1 eV, is highest (0.62) at +0.70 eV. Within 1.5 eV of the Fermi level it is lowest (0.36) at −0.50 eV."]}, "run_times": {"this_property": ["Our DFT code, r²SCAN+rVV10 single point with density of states, 2 runs (4 atoms, 448 k-points, 2,548-point k-mesh for the density of states): 23 to 31 s each on 4 vCPUs (AMD EPYC).", "Of these, the runs added for the analysis of the shells (methods run: r²SCAN+rVV10) used 92 vCPU-seconds.", "Of these, the runs added for the analysis of the Fermi level (methods run: r²SCAN+rVV10) used 2.1 vCPU-minutes.", "A calculation may also rest on runs that weren't added for it."]}}